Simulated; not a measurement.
{"formula": "ZrAgIn", "space_group": "P-6m2", "property": "orbital make-up of the electronic states", "method": {"name": "r²SCAN, with Löwdin's projections of the states", "program": "our DFT code", "known_error": "In our tests on 61 crystals, our DFT code and VASP agreed within 0.05 eV on a centre and 1 point on a share nine times in ten, but another choice of orbitals often changes a share by 10 to 60% of itself, and typically moves a centre by 0.1 eV, or by 0.3 for an early metal's d and 0.7 for a metal's p."}, "notes": ["Our DFT code projects the states on free atoms' orbitals, made orthogonal by Löwdin's method, and our own script averages over energy, so counts and shares are approximate.", "A shell's centre is the mean energy of the middle 80% of its filled states, over all its element's atoms, and its marks are the means around their 10% and 90% points. Its count includes its share of the bonds, so a formally empty shell has one too.", "Energies are from the Fermi level, and states are counted down to −12 eV, or −17 for Zr 4d, In 5s and In 5p. A shell may have gaps between its marks, so its centre is a mean and needn't be a level. Weight in a distant band can pull a mark far out, and the centre too.", "Densities of states are of both spins, and are converged to about 5%, except beside narrow peaks and in dips. Those at the Fermi level are averaged over about 0.1 eV, so beside a steep edge they take in its tail.", "The rest of the states lies in shells that aren't named, such as most elements' outer s, or in no orbital, as between the atoms. Most metals' empty p shells aren't projected on, so their neighbours' counts and shares take in part of that weight.", "These states are calculated without spin–orbit coupling, which would split In 5p."], "values": {"filled_shells": {"Zr 4d": {"electrons_per_atom": 3.0, "centre_eV": -1.71, "lower_mark_eV": -5.4, "upper_mark_eV": -0.3}, "Ag 4d": {"electrons_per_atom": 9.7, "centre_eV": -5.29, "lower_mark_eV": -5.9, "upper_mark_eV": -4.4}, "In 5s": {"electrons_per_atom": 1.2, "centre_eV": -6.18, "lower_mark_eV": -7.9, "upper_mark_eV": -2.4}, "In 5p": {"electrons_per_atom": 2.7, "centre_eV": -2.55, "lower_mark_eV": -5.8, "upper_mark_eV": -0.5}}, "states_at_the_fermi_level_per_eV_per_atom": 0.29, "mean_states_per_eV_per_atom_in_ranges_from_the_fermi_level": {"−1.5 to 0 eV": 0.67, "−0.3 to 0 eV": 0.65, "0 to 0.3 eV": 0.41, "0 to 1.5 eV": 0.65}, "shares_at_the_fermi_level_percent": {"Zr 4d": 79, "In 5p": 10, "Ag 4d": 5, "the rest": 6}, "states_at_the_fermi_level_per_eV_per_atom_of_its_element": {"Zr 4d": 0.68, "Ag 4d": 0.04, "In 5s": 0.003, "In 5p": 0.085}}, "structure": {"cell": {"a": 4.734, "c": 9.566}, "sites": [["Zr", "1a", 0, 0, 0], ["Zr", "2g", 0, 0, 0.3322], ["Ag", "1d", "1/3", "2/3", 0.5], ["Ag", "2i", "2/3", "1/3", 0.1927], ["In", "1f", "2/3", "1/3", 0.5], ["In", "2h", "1/3", "2/3", 0.1584]], "relaxed_in": "r²SCAN", "starting_structure": "a calculated one, made by putting other elements into a structure from the Materials Project or the Crystallography Open Database and relaxing it with the learned potential PET-OMat"}, "ground_state": {"method": "r²SCAN", "program": "our DFT code", "energy_above_hull_meV_per_atom": 42, "magnetic_order": "none"}, "notes_on_the_results": {"notes": ["Within 1.5 eV of the Fermi level the density of states, per eV and atom and averaged over about 0.1 eV, is highest (1.01) at +1.15 eV. Within 1.5 eV of the Fermi level it is lowest (0.28) at +0.05 eV."]}, "run_times": {"this_property": ["Our DFT code, r²SCAN single point with density of states (9 atoms, 324 k-points, 1,792-point k-mesh for the density of states): 23 s on 16 vCPUs (AMD EPYC)."]}}